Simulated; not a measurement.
{"formula": "TiB", "space_group": "Pnma", "property": "phonon-limited electrical resistivity", "method": {"name": "Harmonic phonons and their coupling to the electrons by linear response in r²SCAN, without spin–orbit coupling, and then the Boltzmann equation, whose result our own script scales to the converged plasma energy", "program": "dft", "known_error": "In our tests it gave 0.35 to 1.6 times the measured resistivities of 37 compounds, and typically 0.85 times."}, "notes": ["The mesh of phonons stands for a supercell 12 Å wide. The electrons' smearing of 0.4 eV, with which the phonons were calculated, can hide a weak charge-density wave. For the sums over the Fermi surface, the phonons and their coupling were interpolated onto a much denser mesh.", "The resistivity that is given without an axis is the inverse of the conductivity's mean over directions, the mean free path is a mean too, and the plasma energy a root mean square.", "In our tests on 20 superconductors, λ in r²SCAN was typically 1.5 times the value inferred from experiment."], "caution": "Some of these results are doubtful; see the notes after them.", "values": {"resistivity_300K_microohm_cm": 16, "resistivity_by_axis_300K_microohm_cm": {"a": 25, "b": 9.7, "c": 22}, "resistivity_rise_300K_percent_per_K": 0.47, "resistivity_77K_microohm_cm": 0.73, "resistivity_of_8nm_wire_along_best_of_three_axes_300K_microohm_cm": 15, "current_weighted_mean_free_path_300K_nm": 7.3, "drude_lifetime_300K_fs": 15, "electronic_thermal_conductivity_by_wiedemann_franz_300K_W_per_m_K": 46, "plasma_energy_eV": 4.5, "plasma_energy_by_axis_eV": {"a": 3.4, "b": 5.9, "c": 3.7}, "root_mean_square_fermi_speed_1e6_m_per_s": 0.42, "states_of_both_spins_at_fermi_level_per_eV_per_atom": 0.45, "electron_phonon_coupling_lambda": 0.29, "transport_electron_phonon_coupling": 0.34, "phonon_energy_below_which_half_of_the_transport_coupling_lies_meV": 34, "phonon_energy_below_which_half_of_the_resistivity_at_77K_lies_meV": 31}, "measured": ["Measured: resistivity 40 μΩ cm (rhombic).", "Measured: resistivity 40 μΩ cm (293 K)."], "structure": {"cell": {"a": 6.102, "b": 3.048, "c": 4.557}, "sites": [["Ti", "4c", 0.1776, 0.25, 0.1225], ["B", "4c", 0.0301, 0.25, 0.5995]], "relaxed_in": "r²SCAN", "starting_structure": "a measured one from the Crystallography Open Database"}, "ground_state": {"method": "r²SCAN", "program": "dft", "energy_above_hull_meV_per_atom": 0, "magnetic_order": "none"}, "notes_on_the_results": {"notes": ["In μΩ cm, the resistivity is 1207 times the transport coupling, λ_tr, over the square of the plasma energy in eV, times 0.80 for how fully 300 K excites the phonons, and times 0.97 for the rest: the current favours the states that scatter least, and the bands change within kT of the Fermi level. The rise with temperature and the value at 77 K are by Ziman's formula, which at 77 K lay 10 to 80% above the full Boltzmann equation in our tests.", "The wire is a square one along b, the best of three directions at right angles, whose walls scatter every electron diffusely. Wires in other directions may differ: in our two tests on cubic metals, they gave up to 7% more in NiAl, and about twice as much in ReO₃.", "The mean free path isn't scaled to the converged plasma energy, and its convergence with the mesh for the Fermi surface wasn't checked. With an eighth of the points on the mesh for the Fermi surface, the resistivity comes out 2% lower, and changes by up to 2% along single directions, and the wire's differs by 1%. The full mesh's density of states is within 3% of the converged one. The phonons' own mesh wasn't refined. At q = (0.5, 0, 0), q = (0.5, 0, 0.5), q = (0.5, 0.5, 0) and q = (0.5, 0.5, 0.5) in the reciprocal axes of the cell that is given, where a distortion would double the primitive cell, the phonons are merely interpolated, so an instability there could be missed."]}, "run_times": {"this_property": ["r²SCAN single point, 2 runs (8 atoms): 5 s (108 k-points) and 11 s (1,008 k-points) on 4 vCPUs (AMD EPYC).", "r²SCAN relaxation (8 atoms, 432 k-points, 3 steps): 7 s on 16 vCPUs (AMD EPYC).", "r²SCAN DFPT electron–phonon coupling with its ground state, Boltzmann resistivity and Eliashberg equations (8 atoms, 432 k-points, 16-point q-mesh, 8,192-point fine k- and q-mesh): 19 min on 60 vCPUs (AMD EPYC).", "Together these used 19 vCPU-hours."]}}